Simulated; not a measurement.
{"formula": "Ta2VCr3", "space_group": "R-3m", "property": "electric field gradients and quadrupole couplings", "method": {"name": "r²SCAN", "program": "dft", "known_error": "In our tests on 74 crystals, 83 quadrupole couplings of various elements lay typically 10% from the measured ones, and within 25% four times in five, though small ones can be far off."}, "notes": ["The gradients are for atoms at rest. Vzz is the tensor's principal value of largest size. A coupling is the size of eQVzz/h, for the isotope's tabulated quadrupole moment Q (Stone, IAEA, INDC(NDS)-0833, 2021).", "Spin–orbit coupling is left out, which can move the gradients at and beside Ta. In our tests it moved some heavy elements' by next to nothing, and Bi's in Bi₂Se₃ by over half.", "The remaining notes are on the crystal's structure and ground state.", "r²SCAN puts the magnetic metals Cr, Fe and Co too low in energy beside many of their compounds, so one that has been made can seem unstable, most of all where that element is among its competing phases."], "caution": "Some of these results are doubtful; see the notes after them.", "structure": {"cell": {"a": 4.89, "c": 12.13}, "sites": [["Ta", "6c", 0, 0, 0.376], ["V", "3a", 0, 0, 0], ["Cr", "9d", 0.5, 0, 0.5]], "relaxed_in": "r²SCAN", "starting_structure": "a calculated one from the Alexandria database"}, "values": {"sites": {"Ta": {"Vzz_1e21_V_per_m2": 2.31, "asymmetry": 0.0, "isotope": "181Ta", "quadrupole_coupling_size_MHz": 177, "highest_NQR_line_MHz": 37.9}, "V": {"Vzz_1e21_V_per_m2": -0.63, "asymmetry": 0.0, "Vzz_axis": "along c", "isotope": "51V", "quadrupole_coupling_size_MHz": 0.79, "highest_NQR_line_MHz": 0.169}, "Cr": {"Vzz_1e21_V_per_m2": 1.05, "asymmetry": 0.96, "isotope": "53Cr", "quadrupole_coupling_size_MHz": 3.83, "highest_NQR_line_MHz": 2.19}}}, "ground_state": {"method": "r²SCAN", "program": "dft", "energy_above_hull_meV_per_atom": 21, "magnetic_order": "none"}, "notes_on_the_results": {"notes": ["By Löwdin's projections, V's d orbitals hold 3.96 electrons, and dxy + dx²−y² − (dxz + dyz)/2 − dz² is −0.08, with z along the axis of Vzz. These counts move charge from anions to cations, so they compare only between sites with like neighbours, and to about 0.03 electron. A positive imbalance makes Vzz more positive, but uneven p orbitals, which aren't counted, often outweigh it.", "At Ta and Cr, a coarser mesh of k-points may change the gradient by up to a quarter, or by 0.04 × 10²¹ V/m² where it is small.", "Where the asymmetry is near 1, Vzz's sign and axis say little."]}, "run_times": {"this_property": ["r²SCAN single point with electric field gradients (6 atoms, 17×17×17 k-mesh): 11 s on 16 vCPUs (AMD EPYC).", "r²SCAN single point with electric field gradients (6 atoms, 13×13×13 k-mesh): 20 s on 4 vCPUs (AMD EPYC).", "r²SCAN single point (6 atoms, 10×10×10 k-mesh): 14 s on 4 vCPUs (AMD EPYC).", "Together these used 5.2 vCPU-minutes."]}}